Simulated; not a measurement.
{"formula": "AgPdSbS3", "space_group": "P2_12_12_1", "property": "effective masses", "method": {"name": "r²SCAN without spin–orbit coupling or phonons, as the bare bands' conductivity masses, averaged over each edge's carriers at 300 K", "program": "The DFT code and BoltzTraP2 26.3.1"}, "notes": ["A carrier's mass is the harmonic mean over directions.", "The distance to the next band is the least at one k-point, among the states within 0.1 eV of the edge.", "Spin–orbit coupling on its heavy atoms can change the masses markedly.", "Coordinates of k are in the reciprocal axes of the conventional cell.", "The remaining notes are on the crystal's structure and ground state.", "r²SCAN puts Cu's and Ag's filled d levels too high, so such a compound's gap is typically 0.6 to 1.1 eV too narrow, and can close."], "caution": "Some of these results are doubtful; see the notes after them.", "structure": {"cell": {"a": 5.097, "b": 7.929, "c": 13.445}, "sites": [["Ag", "4a", 0.047, 0.1268, 0.4349], ["Pd", "4a", 0.014, 0.6169, 0.7475], ["Sb", "4a", -0.0059, 0.1443, 0.127], ["S", "4a", 0.17, 0.1322, 0.9136], ["S", "4a", 0.2252, 0.3624, 0.7121], ["S", "4a", 0.2077, 0.6024, 0.9054]], "relaxed_in": "r²SCAN", "starting_structure": "a calculated one from the Open Quantum Materials Database"}, "values": {"electron_mass_mₑ": 1.3, "electron_masses_by_direction_mₑ": {"along a": 1.1, "along c": 1.3, "along b": 1.6}, "electron_density_of_states_mass_mₑ": 1.8, "effective_density_of_conduction_states_at_300_K_per_cm3": 5.8e+19, "conduction_bottom_at": "near k = (0.33, 0, 0)", "distance_to_the_next_conduction_band_eV": 0.13, "hole_mass_mₑ": 1.2, "hole_masses_by_direction_mₑ": {"along c": 1.1, "along a": 1.1, "along b": 1.8}, "hole_density_of_states_mass_mₑ": 3.5, "effective_density_of_valence_states_at_300_K_per_cm3": 1.6e+20, "valence_top_at": "near k = (0.43, 0.2, 0)", "distance_to_the_next_valence_band_eV": 0.0}, "ground_state": {"method": "r²SCAN", "program": "dft", "energy_above_hull_meV_per_atom": 1, "magnetic_order": "none"}, "notes_on_the_results": {"notes": ["The gap of these bands, 0.94 eV, is well under HSE06's with spin–orbit coupling, 1.59, so their edges may be other states than the real ones, or have other shapes."], "on_the_method": {"known_error": "These bands' gap is far from HSE06's, which our tests don't cover, and a light band's mass can then be off by a factor of two or more."}}, "run_times": {"this_property": ["r²SCAN single point with band energies, 6 runs (24 atoms, 40 k-points): from 25 s (bands at 30 k-points) to 2.8 min (bands at 320 k-points) on 16 vCPUs (AMD EPYC), summing to 10 min.", "r²SCAN single point with band energies (24 atoms, 40 k-points, bands at 1 k-point): 39 s on 4 vCPUs (AMD EPYC).", "BoltzTraP2, band interpolation and Boltzmann transport (24 atoms, 8 bands, 584 irreducible k-points): 11 s on 4 vCPUs (AMD EPYC).", "Together these used 2.8 vCPU-hours."]}}